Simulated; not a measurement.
{"material": "Ga(010) on B-ended AlB₂(0001) (aluminium diboride structure)", "family": "metal films on borides", "design": {"metal": "Ga(010)", "substrate": "AlB2(0001):B"}, "interface": "Ga(010) on B-ended AlB₂(0001) (aluminium diboride structure)", "metal_structure": "α-gallium", "model": "A clean film on a clean face, at 0 K. It is strained to a common cell with at least six of its atoms to a layer, and never to a smaller one or a multiple of that, even where the two lattices match, so it usually meets the face at many different sites. The work of adhesion is the work to part them, or twice the metal's surface energy if that is less. The contact angle follows from it by the Young–Dupré equation.", "method": "r²SCAN+rVV10 with PAW at 450 eV, in the DFT code. The learned potential PET-MAD searched for the face's reconstruction and the film's placing, and DFT relaxed the lowest that it found, with the ceramic's lower half held and the film's outer layers rigid. There is no dipole correction. Each material's crystal and surface energy, and an insulator's band edges, were calculated once beforehand, and aren't among this design's timed runs.", "check_against_measurements": {"summary": "The work of adhesion was compared with published wetting, mostly read at second hand (Samsonov 1973, Passerone 2006 and 2007, and others). Nearly all is of liquid drops, whose works were divided by 0.78, the median ratio of the liquids' measured tensions to the calculated surface energies. On 18 pairs, changes were 1.21 J/m² off, against 1.36 for predicting none. All 18 were calculated to wet fully, though 13 were measured at over 90°, perhaps on oxidised faces. Each value is then twice the metal's surface energy, whatever the substrate. With one disputed pair, Cu on TiB₂, the method is no better than predicting no change. The height is unchecked. Those pairs are all on TiB₂, ZrB₂ and HfB₂, so the other borides are unchecked, as are films of Sb, Bi and compounds.", "properties": {"work of adhesion": {"bar": "missed, with an error in a change of 1.21 J/m² where at most 0.45 was allowed, and 55% of signs right where 80% were needed", "least_change_taken_as_resolved": "1.3 J/m²"}}}, "known_limit": "The work to part is the strained film's, while the metal's surface energy is the unstrained one. The contact angle, the cap on the work of adhesion and any interface energy therefore mix the two, and may be biased where the strain changes the film's area by over 5%, as it does in this cell. The size of that bias wasn't calculated.", "warnings": ["This face's ending names its highest atoms, or an ionic crystal's highest cation, which needn't make up its whole outer plane."], "caution": "Some of these results are doubtful; see the notes after them.", "work_of_adhesion_J_per_m2": 2.08, "work_to_part_J_per_m2": 2.08, "work_to_part_before_sides_relax_J_per_m2": 2.25, "work_to_part_by_PET_MAD_J_per_m2": 1.72, "given_back_as_sides_relax_J_per_m2": {"film": 0.12, "ceramic": 0.06}, "contact_angle_degrees": 55, "metal_surface_energy_J_per_m2": 1.32, "ceramic_surface_energy_mean_of_both_faces_J_per_m2": 1.58, "first_layer_above_highest_ceramic_atom_angstrom": 1.98, "first_layer_to_nearest_ceramic_atom": {"Ga–B": {"least_angstrom": 2.14, "mean_angstrom": 2.2, "film_atoms": 10, "film_atoms_near_the_least": 10, "near_means_within_angstrom": 0.35}, "Ga–Al": {"least_angstrom": 3.26, "mean_angstrom": 3.68, "film_atoms": 10, "film_atoms_near_the_least": 2, "near_means_within_angstrom": 0.35}}, "in_the_top_angstrom_of_a_cell_of_the_bare_face": "2 B", "area_angstrom2": 93.1, "film_principal_strains": [-0.0167, -0.0544], "angle_as_laid_between_film_shortest_in_plane_bond_and_face_shortest_repeat_degrees": 12.0, "k_mesh": [4, 2, 1], "crystals": ["AlB₂ is indexed in P6/mmm, with a = 2.994 Å, c = 3.259 Å, as DFT relaxed it. It started from the Materials Project's entry mp-944, which PET-MAD relaxed first.", "Ga is indexed in Cmce, with a = 4.461 Å, b = 7.564 Å, c = 4.491 Å, as DFT relaxed it."], "structure_relaxed_by_PET_MAD": {"cell_angstrom": [[5.987, 0.0, 0.0], [-2.994, 15.555, 0.0], [0.0, 0.0, 30.447]], "elements": ["B", "B", "B", "B", "B", "B", "B", "B", "B", "B", "B", "B", "B", "B", "B", "B", "B", "B", "B", "B", "B", "B", "B", "B", "Al", "Al", "Al", "Al", "Al", "Al", "Al", "Al", "Al", "Al", "Al", "Al", "B", "B", "B", "B", "B", "B", "B", "B", "B", "B", "B", "B", "B", "B", "B", "B", "B", "B", "B", "B", "B", "B", "B", "B", "Al", "Al", "Al", "Al", "Al", "Al", "Al", "Al", "Al", "Al", "Al", "Al", "B", "B", "B", "B", "B", "B", "B", "B", "B", "B", "B", "B", "B", "B", "B", "B", "B", "B", "B", "B", "B", "B", "B", "B", "Al", "Al", "Al", "Al", "Al", "Al", "Al", "Al", "Al", "Al", "Al", "Al", "Ga", "Ga", "Ga", "Ga", "Ga", "Ga", "Ga", "Ga", "Ga", "Ga", "Ga", "Ga", "Ga", "Ga", "Ga", "Ga", "Ga", "Ga", "Ga", "Ga", "Ga", "Ga", "Ga", "Ga", "Ga", "Ga", "Ga", "Ga", "Ga", "Ga", "Ga", "Ga", "Ga", "Ga", "Ga", "Ga", "Ga", "Ga", "Ga", "Ga", "Ga", "Ga", "Ga", "Ga", "Ga", "Ga", "Ga", "Ga", "Ga", "Ga", "Ga", "Ga", "Ga", "Ga", "Ga", "Ga", "Ga", "Ga", "Ga", "Ga"], "positions_angstrom": [[0.002, 12.116, 13.74], [-0.01, 6.897, 13.719], [1.481, 9.485, 13.738], [2.998, 12.118, 13.735], [1.488, 4.294, 13.724], [2.986, 6.895, 13.696], [-1.496, 9.493, 13.726], [-1.491, 14.692, 13.728], [2.986, 1.724, 13.655], [4.484, 4.291, 13.698], [1.494, 14.685, 13.751], [0.004, 1.728, 13.669], [-1.503, 11.232, 13.723], [4.477, 6.028, 13.736], [-0.01, 8.606, 13.734], [1.505, 11.237, 13.731], [-0.009, 3.437, 13.671], [1.495, 6.038, 13.752], [2.987, 8.608, 13.746], [2.997, 13.827, 13.71], [1.496, 0.875, 13.714], [2.993, 3.442, 13.65], [0.002, 13.831, 13.69], [4.492, 0.876, 13.727], [-1.498, 12.956, 12.183], [-1.502, 7.771, 12.19], [-0.003, 10.369, 12.218], [1.498, 12.957, 12.192], [-0.005, 5.185, 12.2], [1.49, 7.772, 12.198], [2.988, 10.361, 12.219], [-0.002, -0.009, 12.197], [1.491, 2.588, 12.115], [2.983, 5.182, 12.189], [2.996, -0.005, 12.19], [4.488, 2.587, 12.113], [0.004, 12.092, 10.526], [0.003, 6.91, 10.536], [1.5, 9.504, 10.536], [2.998, 12.09, 10.523], [1.5, 4.322, 10.517], [2.996, 6.91, 10.529], [-1.493, 9.503, 10.529], [-1.492, 14.686, 10.518], [2.997, 1.723, 10.497], [4.493, 4.32, 10.512], [1.501, 14.686, 10.516], [0.003, 1.722, 10.502], [-1.492, 11.229, 10.528], [4.493, 6.046, 10.518], [0.004, 8.642, 10.525], [1.501, 11.228, 10.535], [0.004, 3.455, 10.502], [1.5, 6.046, 10.518], [2.997, 8.64, 10.528], [2.998, 13.822, 10.532], [1.501, 0.856, 10.513], [2.998, 3.453, 10.496], [0.005, 13.822, 10.526], [4.495, 0.855, 10.516], [-1.497, 12.962, 8.888], [-1.497, 7.777, 8.888], [-0.0, 10.37, 8.888], [1.497, 12.962, 8.888], [-0.0, 5.185, 8.888], [1.497, 7.777, 8.888], [2.994, 10.37, 8.888], [0.0, 0.0, 8.888], [1.497, 2.592, 8.888], [2.994, 5.185, 8.888], [2.994, -0.0, 8.888], [4.49, 2.592, 8.888], [0.002, 12.098, 7.261], [0.002, 6.913, 7.261], [1.499, 9.506, 7.261], [2.995, 12.098, 7.261], [1.499, 4.321, 7.261], [2.995, 6.913, 7.261], [-1.495, 9.506, 7.261], [-1.495, 14.691, 7.261], [2.995, 1.728, 7.261], [4.492, 4.321, 7.261], [1.499, 14.691, 7.261], [0.002, 1.728, 7.261], [-1.495, 11.234, 7.26], [4.492, 6.05, 7.26], [0.002, 8.642, 7.26], [1.499, 11.234, 7.26], [0.002, 3.457, 7.26], [1.499, 6.05, 7.26], [2.996, 8.642, 7.26], [2.996, 13.827, 7.26], [1.499, 0.865, 7.26], [2.996, 3.457, 7.26], [0.002, 13.827, 7.26], [4.492, 0.865, 7.26], [-1.487, 12.957, 5.5], [-1.487, 7.772, 5.5], [0.01, 10.364, 5.5], [1.507, 12.957, 5.5], [0.01, 5.18, 5.5], [1.507, 7.772, 5.5], [3.004, 10.364, 5.5], [-2.983, 15.549, 5.5], [1.507, 2.587, 5.5], [3.004, 5.18, 5.5], [0.01, 15.549, 5.5], [4.5, 2.587, 5.5], [4.7, 5.936, 15.852], [4.566, 18.211, 15.409], [4.633, 12.11, 15.69], [7.706, 9.048, 15.82], [1.669, 15.256, 15.824], [4.375, 8.693, 15.719], [7.328, 5.531, 15.831], [4.312, 14.897, 15.845], [7.304, 11.74, 15.805], [1.424, 18.133, 15.401], [3.116, 4.236, 17.265], [3.161, 16.876, 17.314], [3.213, 10.585, 17.345], [6.189, 7.542, 17.336], [6.153, 13.696, 17.306], [2.847, 7.085, 17.322], [2.813, 19.502, 17.326], [2.832, 13.266, 17.327], [5.805, 10.225, 17.346], [5.882, 16.577, 17.268], [3.258, 7.58, 19.74], [6.252, 4.469, 19.74], [3.258, 13.802, 19.74], [6.252, 10.691, 19.74], [6.252, 16.913, 19.74], [5.743, 7.051, 19.74], [5.743, 19.495, 19.74], [5.743, 13.273, 19.74], [2.749, 10.162, 19.74], [2.749, 16.384, 19.74], [7.749, 6.025, 21.165], [1.762, 18.468, 21.165], [1.762, 12.247, 21.165], [4.755, 9.136, 21.165], [4.755, 15.358, 21.165], [4.246, 5.496, 21.165], [4.246, 17.94, 21.165], [4.246, 11.718, 21.165], [7.24, 8.607, 21.165], [1.253, 14.829, 21.165], [4.755, 6.025, 23.522], [4.755, 18.468, 23.522], [4.755, 12.247, 23.522], [7.749, 9.136, 23.522], [1.762, 15.358, 23.522], [4.246, 8.607, 23.522], [7.24, 5.496, 23.522], [4.246, 14.829, 23.522], [7.24, 11.718, 23.522], [1.253, 17.94, 23.522], [3.258, 4.469, 24.947], [3.258, 16.913, 24.947], [3.258, 10.691, 24.947], [6.252, 7.58, 24.947], [6.252, 13.802, 24.947], [2.749, 7.051, 24.947], [2.749, 19.495, 24.947], [2.749, 13.273, 24.947], [5.743, 10.162, 24.947], [5.743, 16.384, 24.947]]}, "structure_relaxed_by_DFT": {"cell_angstrom": [[5.987, 0.0, 0.0], [-2.994, 15.555, 0.0], [0.0, 0.0, 30.447]], "elements": ["B", "B", "B", "B", "B", "B", "B", "B", "B", "B", "B", "B", "B", "B", "B", "B", "B", "B", "B", "B", "B", "B", "B", "B", "Al", "Al", "Al", "Al", "Al", "Al", "Al", "Al", "Al", "Al", "Al", "Al", "B", "B", "B", "B", "B", "B", "B", "B", "B", "B", "B", "B", "B", "B", "B", "B", "B", "B", "B", "B", "B", "B", "B", "B", "Al", "Al", "Al", "Al", "Al", "Al", "Al", "Al", "Al", "Al", "Al", "Al", "B", "B", "B", "B", "B", "B", "B", "B", "B", "B", "B", "B", "B", "B", "B", "B", "B", "B", "B", "B", "B", "B", "B", "B", "Al", "Al", "Al", "Al", "Al", "Al", "Al", "Al", "Al", "Al", "Al", "Al", "Ga", "Ga", "Ga", "Ga", "Ga", "Ga", "Ga", "Ga", "Ga", "Ga", "Ga", "Ga", "Ga", "Ga", "Ga", "Ga", "Ga", "Ga", "Ga", "Ga", "Ga", "Ga", "Ga", "Ga", "Ga", "Ga", "Ga", "Ga", "Ga", "Ga", "Ga", "Ga", "Ga", "Ga", "Ga", "Ga", "Ga", "Ga", "Ga", "Ga", "Ga", "Ga", "Ga", "Ga", "Ga", "Ga", "Ga", "Ga", "Ga", "Ga", "Ga", "Ga", "Ga", "Ga", "Ga", "Ga", "Ga", "Ga", "Ga", "Ga"], "positions_angstrom": [[-0.006, 12.121, 13.717], [-0.008, 6.913, 13.703], [1.482, 9.493, 13.701], [2.99, 12.122, 13.726], [1.488, 4.303, 13.701], [2.988, 6.909, 13.695], [-1.497, 9.502, 13.702], [-1.496, 14.701, 13.705], [2.985, 1.734, 13.648], [4.485, 4.298, 13.697], [1.487, 14.687, 13.727], [0.001, 1.737, 13.661], [-1.51, 11.242, 13.707], [4.478, 6.039, 13.706], [-0.009, 8.622, 13.724], [1.499, 11.248, 13.699], [-0.012, 3.452, 13.661], [1.496, 6.057, 13.724], [2.987, 8.621, 13.719], [2.99, 13.83, 13.703], [1.492, 0.89, 13.695], [2.991, 3.455, 13.647], [-0.006, 13.833, 13.695], [4.487, 0.888, 13.704], [-1.506, 12.968, 12.215], [-1.499, 7.774, 12.216], [-0.006, 10.37, 12.244], [1.495, 12.971, 12.221], [-0.006, 5.194, 12.227], [1.488, 7.772, 12.222], [2.984, 10.371, 12.244], [-0.006, -0.007, 12.228], [1.489, 2.59, 12.139], [2.984, 5.192, 12.224], [2.991, -0.004, 12.226], [4.488, 2.595, 12.14], [-0.001, 12.096, 10.54], [-0.001, 6.91, 10.541], [1.495, 9.505, 10.538], [2.992, 12.097, 10.537], [1.495, 4.323, 10.517], [2.991, 6.91, 10.546], [-1.498, 9.504, 10.536], [-1.498, 14.692, 10.524], [2.992, 1.726, 10.512], [4.489, 4.322, 10.517], [1.496, 14.693, 10.526], [-0.002, 1.726, 10.508], [-1.498, 11.236, 10.537], [4.489, 6.047, 10.525], [-0.001, 8.643, 10.538], [1.496, 11.235, 10.538], [-0.001, 3.458, 10.508], [1.495, 6.046, 10.527], [2.992, 8.643, 10.539], [2.992, 13.83, 10.54], [1.496, 0.861, 10.515], [2.993, 3.458, 10.512], [-0.001, 13.829, 10.545], [4.489, 0.861, 10.518], [-1.497, 12.962, 8.888], [-1.497, 7.777, 8.888], [0.0, 10.37, 8.888], [1.497, 12.962, 8.888], [0.0, 5.185, 8.888], [1.497, 7.777, 8.888], [2.994, 10.37, 8.888], [0.0, 0.0, 8.888], [1.497, 2.592, 8.888], [2.994, 5.185, 8.888], [2.994, 0.0, 8.888], [4.49, 2.592, 8.888], [0.002, 12.098, 7.261], [0.002, 6.913, 7.261], [1.499, 9.506, 7.261], [2.995, 12.098, 7.261], [1.499, 4.321, 7.261], [2.995, 6.913, 7.261], [-1.495, 9.506, 7.261], [-1.495, 14.691, 7.261], [2.995, 1.728, 7.261], [4.492, 4.321, 7.261], [1.499, 14.691, 7.261], [0.002, 1.728, 7.261], [-1.495, 11.234, 7.26], [4.492, 6.05, 7.26], [0.002, 8.642, 7.26], [1.499, 11.234, 7.26], [0.002, 3.457, 7.26], [1.499, 6.05, 7.26], [2.996, 8.642, 7.26], [2.996, 13.827, 7.26], [1.499, 0.865, 7.26], [2.996, 3.457, 7.26], [0.002, 13.827, 7.26], [4.492, 0.865, 7.26], [-1.487, 12.957, 5.5], [-1.487, 7.772, 5.5], [0.01, 10.364, 5.5], [1.507, 12.957, 5.5], [0.01, 5.18, 5.5], [1.507, 7.772, 5.5], [3.004, 10.364, 5.5], [-2.983, 15.549, 5.5], [1.507, 2.587, 5.5], [3.004, 5.18, 5.5], [0.01, 15.549, 5.5], [4.5, 2.587, 5.5], [4.666, 5.939, 15.832], [4.561, 18.217, 15.394], [4.667, 12.067, 15.709], [7.688, 9.046, 15.791], [1.671, 15.246, 15.81], [4.362, 8.723, 15.716], [7.324, 5.54, 15.811], [4.342, 14.863, 15.832], [7.333, 11.738, 15.786], [1.417, 18.122, 15.395], [3.099, 4.23, 17.249], [3.18, 16.845, 17.285], [3.206, 10.576, 17.339], [6.184, 7.55, 17.332], [6.174, 13.672, 17.315], [2.838, 7.114, 17.322], [2.804, 19.521, 17.292], [2.835, 13.252, 17.332], [5.82, 10.224, 17.341], [5.891, 16.586, 17.251], [3.257, 7.574, 19.721], [6.251, 4.464, 19.721], [3.257, 13.796, 19.721], [6.251, 10.686, 19.721], [6.251, 16.907, 19.721], [5.742, 7.046, 19.721], [5.742, 19.489, 19.721], [5.742, 13.268, 19.721], [2.748, 10.157, 19.721], [2.748, 16.378, 19.721], [7.748, 6.019, 21.146], [1.761, 18.463, 21.146], [1.761, 12.241, 21.146], [4.754, 9.13, 21.146], [4.754, 15.352, 21.146], [4.245, 5.49, 21.146], [4.245, 17.934, 21.146], [4.245, 11.712, 21.146], [7.239, 8.601, 21.146], [1.252, 14.823, 21.146], [4.754, 6.019, 23.503], [4.754, 18.463, 23.503], [4.754, 12.241, 23.503], [7.748, 9.13, 23.503], [1.761, 15.352, 23.503], [4.245, 8.601, 23.503], [7.239, 5.49, 23.503], [4.245, 14.823, 23.503], [7.239, 11.712, 23.503], [1.252, 17.934, 23.503], [3.257, 4.464, 24.928], [3.257, 16.908, 24.928], [3.257, 10.686, 24.928], [6.251, 7.575, 24.928], [6.251, 13.796, 24.928], [2.748, 7.046, 24.928], [2.748, 19.489, 24.928], [2.748, 13.268, 24.928], [5.742, 10.156, 24.928], [5.742, 16.378, 24.928]]}, "notes_on_the_results": {"warnings": ["Ga(010) is a costly face of α-Ga (1.32 J/m², against 0.75 for (100) by the same method), so it overstates how strongly gallium can hold."]}, "run_times": ["search of a film's placings with PET-MAD (168 atoms): 57 s on 16 vCPUs (AMD EPYC).", "r²SCAN+rVV10 relaxation of a slab, 5 runs (60 to 168 atoms): 92 to 301 s each on 16 vCPUs (Intel Xeon)."]}